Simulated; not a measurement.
{"formula": "InV2O5", "space_group": "Cmcm", "property": "plasma frequency and Fermi velocity", "method": {"name": "r²SCAN+U (U = 1 eV on V)", "program": "The DFT code and BoltzTraP2 26.3.1", "known_error": "In our tests on 28 metals, its plasma frequencies missed the measured ones by 13% in the median and were mostly too high, most of all in the magnets Fe and FeSn, at 1.7 and 2.6 times the measured."}, "notes": ["BoltzTraP2 interpolated the bands from 1260 irreducible k-points. The sums over the Fermi surface are at 300 K, without spin–orbit coupling. The plasma frequency is Drude's, unscreened. All electrons are taken to have one mean free path λ, which isn't calculated. Correlations that make electrons heavier are left out.", "These figures depend on the U, and this method can leave a real Mott insulator metallic.", "These are the figures of the magnetic order that is given, and can change much with that order.", "The remaining notes are on the crystal's structure and ground state.", "r²SCAN+U can choose the wrong magnetic order, or give one to a crystal that really has none.", "A U can give moments to a compound with one d electron that really has none, as it does the metal SrVO₃, and VO₂, whose ions really pair."], "caution": "Some of these results are doubtful; see the notes after them.", "structure": {"cell": {"a": 3.654, "b": 10.014, "c": 10.604}, "sites": [["In", "4c", 0, 0.1879, 0.25], ["V", "8f", 0, 0.132, 0.5573], ["O", "4c", 0, 0.7869, 0.25], ["O", "8f", 0, 0.0456, 0.1071], ["O", "8f", 0, 0.3161, 0.0589]], "relaxed_in": "r²SCAN+U (U = 1 eV on V)", "starting_structure": "a calculated one from the Alexandria database"}, "values": {"plasma_frequency_eV": 1.56, "rms_fermi_velocity_1e5_m_per_s": 2.41, "resistivity_times_mean_free_path_1e-16_ohm_m2": 50.8, "lowest_plasma_frequency_eV": 0.29, "highest_plasma_frequency_eV": 2.66, "resistivity_times_mean_free_path_along_best_axis_1e-16_ohm_m2": 17.4, "resistivity_times_mean_free_path_along_worst_axis_1e-16_ohm_m2": null, "spin_polarisation_of_current_percent": 100}, "ground_state": {"method": "r²SCAN+U", "program": "dft", "energy_above_hull_meV_per_atom": 50, "magnetic_order": "ferromagnetic", "kind_of_order_is_decided_in_this_method": false}, "notes_on_the_results": {"notes": ["The plasma frequency is 2.66 eV along a, 0.35 along c and 0.29 along b, with a root mean square of 1.56.", "The resistivity times λ is 17.4 × 10⁻¹⁶ Ω m² along a, 1100 along c and 1500 along b, with a harmonic mean of 50.8. A product of over 999 isn't given as a value, since it is only rough, and the k-mesh's noise can make it far too low.", "The mean plasma frequency is 1.56 eV for the majority spin and 0.00 eV for the minority spin, which add in squares. In these sums the two spins have 0.19 and 0.00 states per eV and atom. With one relaxation time, the current's spin polarisation is 100%, in favour of the majority spin.", "Its free electrons move almost only along one direction. Such a metal often opens a gap by a Peierls distortion, which needs a larger cell or less symmetry than the relaxation allows.", "The remaining notes are on the crystal's structure and ground state.", "The magnetic order is undecided, since the lowest states are too close to rank with confidence.", "The crystal comes out as a metal with its U, which suits insulators: a U favours moments, and an order of charges or orbitals that would open a gap can be missed."]}, "run_times": {"this_property": ["r²SCAN+U single point with band energies, 8 runs (16 atoms, 480 k-points, spin-polarised): from 21 s (bands at 96 k-points) to 47 s (bands at 630 k-points) on 16 vCPUs (AMD EPYC), summing to 4.9 min.", "BoltzTraP2, band interpolation and Boltzmann transport, 4 runs (16 atoms, 4 bands): from 3 s (96 irreducible k-points) to 9 s (1,260 irreducible k-points) on 4 vCPUs (AMD EPYC), summing to 18 s.", "Together these used 80 vCPU-minutes."]}}